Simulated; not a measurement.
{"formula": "CrFeAs4", "space_group": "P2/m", "property": "plasma frequency and Fermi velocity", "method": {"name": "r²SCAN", "program": "The DFT code and BoltzTraP2 26.3.1", "known_error": "In our tests on 28 metals, its plasma frequencies missed the measured ones by 13% in the median and were mostly too high, most of all in the magnets Fe and FeSn, at 1.7 and 2.6 times the measured."}, "notes": ["BoltzTraP2 interpolated the bands from 1514 irreducible k-points. The sums over the Fermi surface are at 300 K, without spin–orbit coupling, averaged over magnetic domains. The plasma frequency is Drude's, unscreened. All electrons are taken to have one mean free path λ, which isn't calculated. Correlations that make electrons heavier are left out.", "These are the figures of the magnetic order that is given, and can change much with that order.", "The remaining notes are on the crystal's structure and ground state.", "r²SCAN puts the magnetic metals Cr, Fe and Co too low in energy beside many of their compounds, so one that has been made can seem unstable, most of all where that element is among its competing phases.", "r²SCAN can give a metal moments that are too large, or that the real one lacks, and can choose the wrong order."], "values": {"plasma_frequency_eV": 1.44, "rms_fermi_velocity_1e5_m_per_s": 1.76, "resistivity_times_mean_free_path_1e-16_ohm_m2": 54.4, "lowest_plasma_frequency_eV": 0.81, "highest_plasma_frequency_eV": 1.9, "resistivity_times_mean_free_path_along_best_axis_1e-16_ohm_m2": 34.5, "resistivity_times_mean_free_path_along_worst_axis_1e-16_ohm_m2": 114}, "structure": {"cell": {"a": 5.363, "b": 2.978, "c": 6.18, "beta": 89.89}, "sites": [["Cr", "1a", 0, 0, 0], ["Fe", "1h", 0.5, 0.5, 0.5], ["As", "2m", 0.1821, 0, 0.3759], ["As", "2n", 0.3356, 0.5, 0.8604]], "relaxed_in": "r²SCAN", "starting_structure": "a calculated one from the Materials Project"}, "ground_state": {"method": "r²SCAN", "program": "dft", "energy_above_hull_meV_per_atom": 28, "magnetic_order": "antiferromagnetic"}, "notes_on_the_results": {"notes": ["The plasma frequency is 1.90 eV along b, 1.41 at 7° from the normal to the bc plane and 0.81 at 7° from c, with a root mean square of 1.44. On their own k-mesh, these sums have 0.43 states per eV and atom at the Fermi level.", "The resistivity times λ is 34.5 × 10⁻¹⁶ Ω m² along b, 57.7 at 22° from [10−1] and 114 at 14° from [101], with a harmonic mean of 54.4."]}, "run_times": {"this_property": ["r²SCAN single point with band energies, 6 runs (12 atoms, 480 k-points, spin-polarised): from 52 s (bands at 197 k-points) to 69 s (bands at 320 k-points) on 16 vCPUs (AMD EPYC), summing to 6.2 min.", "BoltzTraP2, band interpolation and Boltzmann transport, 3 runs (12 atoms): from 3 s (6 bands, 197 irreducible k-points) to 10 s (10 bands, 1,514 irreducible k-points) on 4 vCPUs (Intel Xeon), summing to 17 s.", "Together these used 1.7 vCPU-hours."]}}